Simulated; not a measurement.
{"property": "capture of carriers at a defect's level", "host": "monoclinic HfO₂", "formula": "HfO2", "space_group": "P2_1/c", "defect": "Mg on a site of Hf next to Sr on a site of Hf", "symbol": "Mg_Hf–Sr_Hf", "level": "(0/-1)", "method": "Every value is calculated by DFT, and not measured, in our plane-wave PAW DFT code. Each is under its method's name: the screened hybrid HSE06; DD-r²SCAN, which is r²SCAN with a share of 1/ε∞ = 0.22 of unscreened exact exchange; the middle-range hybrid HISS; or plain r²SCAN, whose gap is too narrow. The cell has 144 sites, on r²SCAN's lattice, with one mean-value k-point and smooth cutoffs centred on 510 eV (HSE06 and HISS) and 540 eV (DD-r²SCAN and r²SCAN). Each charge's start came from a search of many sites, shapes and spins in r²SCAN and HSE06, on an earlier build. HSE06 relaxed those starts. To find two states that a downhill path joins, one charge's structure is then given the other charge and relaxed. Each method relaxed both states at those spins, and followed each along the line through the minima, with closed shells kept unpolarised. Lower electronic states were searched for at both minima's structures, and not at the other points. The points take a looser SCF tolerance than the default, which moved a test's energy by under 0.2 meV. Where the carrier leaves its orbital on the defect, the difference of the two curves is extended as a straight line. Levels have Kumagai and Oba's correction (Phys. Rev. B 89, 195205), and count from that method's own band edges. The ions beyond the cell are added, as a second vibration that a point charge displaces, to the relaxation energies, Huang–Rhys factors, light, barriers and cross-sections. Cross-sections follow Alkauskas, Yan and Van de Walle (Phys. Rev. B 90, 075202), on each method's anharmonic curves. All take HSE06's electron–phonon coupling with the bands within 26 meV of the edge, uncorrected for the cell's charge, and a point charge's Sommerfeld factor at HSE06's harmonic mean mass. That analysis is by our own code. There is no spin–orbit coupling, dispersion term, vibrational entropy or narrowing of the gap by vibrations.", "lab_check": {"result": "This kind missed most of the marks that were set before it was compared with measurements. Only its levels passed. The figures are HSE06's, mostly for Si, Ge and GaN, and no gate oxide or silicon nitride was checked.", "levels": "Passed in HSE06 and DD-r²SCAN, and missed in the other two. 55 of 57 were found, and missed by 0.13 eV on average (10% of the gap), and by up to 0.67. DD-r²SCAN's missed by 0.13, HISS's by 0.18 and r²SCAN's by 0.28. Differences within a host missed by 0.14 eV, which is 90% of their mean size, though those over 0.2 eV had the right sign in 93% of pairs. The only three in oxides (Ga₂O₃ and ZnO) were all about 0.4 eV too shallow (34 to 71% of their depth). HSE06's gaps of GaN and AlN are 8% too narrow, and the other hybrids' 5 to 16% too wide. Oxides' gaps may be further off.", "relaxation_energies": "Missed. 20 were too large by 0.17 eV on average (53% of the measured mean), as an offset and not a factor, and the other hybrids' were larger still. In GaN about 0.07 eV of that comes from how the measured ones are defined. Changes within a host were good to 28%, and those over 0.1 eV had the right sign in 96% of pairs. Ten phonon energies were 37% too low, largely as they leave out the ions beyond the cell.", "light": "Missed. All 16 energies were too low, by 0.45 eV on average (17%; DD-r²SCAN's missed by 12% and HISS's by 11%) and by up to 1.3 in ZnO, though changes over 0.2 eV within a host all had the right sign. Ten widths in GaN were within 11% on average, but their order was unreliable.", "cross_sections": "Missed badly. 30 of 44 got a value. The 16 that release under three times their relaxation energy were off by a median factor of 10, and by up to 10⁵. The other 14 were off by a median factor of about 6,000, and by up to 10¹⁰ or more, nearly all too low, as were all 7 at attractive centres.", "barriers": "Missed. The cross-sections' own had a value for only 11, which missed by 0.02 eV on average, or as much as their size. Of the 16 classical barriers on the curves, 8 were under 0.1 eV, and the rest were 0.12 to 2.3 eV. So a high barrier or a small cross-section here doesn't show that the real capture is slow."}, "known_error": "A random sample, of 69 levels of 25 defects, was repeated in HSE06 in a cell about twice as large, at one k-point. In gaps over 2 eV the levels moved by 0.3% of the gap on average, the relaxation energies by 1.5% of their mean and the barriers by 5% of theirs. In narrower gaps those were 1.3%, 7% and 27%, the last mostly in a few cases. Cross-sections typically moved under twofold, but at worst by over 10⁵ (in Ge). By the later, fuller set of those repeats, about one in nine distances between the minima, and one in seven Huang–Rhys factors, moved by 10% or more. Searching 26 crossings in all coordinates changed their barriers by about 20% of their mean, and lowered 5 by over 0.1 eV. In a small cell, VASP's HSE06 repeated 172 sums of the two relaxation energies to 0.3% of their mean in the wider gaps, and to 0.5% in the narrower. In one more it ended in another electronic state, and was 55% higher. A barrier that rests on an extended curve is rough. Searching 61 defects again, with three times the random moves, found a lower state at 7 of their 183 stable charges (4%).", "definitions": "Q is the mass-weighted distance along the straight line from the higher charge's minimum (x = 0) to the lower's (x = 1). A charge's relaxation energy is its energy at the other's structure above its own minimum. Its phonon energy is from the cell's curvature along Q about that minimum, and its Huang–Rhys factor counts the phonons in its relaxation. A barrier on the curves is the least classical energy at which the two states meet, with the carrier at its band's edge. Tunnelling or a crossing off the line can make a real activation energy far lower, and a repulsive centre's field adds to it. Marcus's is (released − λ)²/4λ, for the mean relaxation energy λ, where the two are within twofold. A capture is inverted if it releases more than the final charge's relaxation energy. Light's energies are vertical ones, between the level and that band's edge. They're given where they lie in the gap and both charges keep the carrier on the defect, and don't show that it glows. A width is at half height, for a Gaussian. It takes one vibration along the line for all those in the cell, and so is narrower than they would give wherever soft and stiff ones both take part. A cross-section is for direct capture by many phonons alone, into one final structure, and is the coefficient over √(3kT/m), with the density-of-states mass. It leaves out capture through excited or hydrogen-like states, other vibrations, Auger capture and light, so a real one can be far larger. The carrier is taken to be in its band, though many oxides trap holes by themselves. A host's atom between the sites, with an empty site beside it, has sometimes just swung aside by about 1 Å, with its bonds whole. A small v is a vacancy.", "notes_with_values_in_HSE06_unless_they_name_another_method": ["In this host HSE06 traps a hole with no defect, about 0.11 eV from its band's edge. So a defect binds one only by as much as its level is deeper than that.", "Some of these results are doubtful; see the notes after them."], "band_gap_eV": {"HSE06": 5.72, "DD-r²SCAN": 6.58, "HISS": 6.58, "r²SCAN": 4.59}, "level_above_valence_band_eV": {"HSE06": 1.79, "DD-r²SCAN": 2.02, "HISS": 2.32, "r²SCAN": 0.43}, "distance_between_the_minima_u½Å": {"HSE06": 4.04, "DD-r²SCAN": 4.24, "HISS": 4.36, "r²SCAN": 8.83}, "longest_move_of_an_atom_Å": {"HSE06": 0.51, "DD-r²SCAN": 0.56, "HISS": 0.56, "r²SCAN": 1.24}, "part_of_each_relaxation_energy_from_ions_beyond_the_cell_eV": 0.28, "states": [{"charge": 0, "net_spin_μB": 0, "structure_in_HSE06": "One O lies between the sites, with 1 O at 1.45 Å and 3 Hf at 2.12 to 2.79 Å. One Mg lies 0.42 Å from a 7-fold site of Hf, with 6 O at 1.98 to 2.14 Å. One Sr lies on a 7-fold site of Hf, with 7 O at 2.24 to 2.80 Å. A 3-fold site of O is empty, 1.14 Å from the O, 2.42 Å from the Mg and 4.38 Å from the Sr. Of the host's other atoms, these have drawn together: O–O from 2.83 to 1.47 Å. Of the host's other atoms, these have drawn apart: Hf–O from 2.14 to 2.92 Å.", "relaxation_is_a_rough_one_from_an_extended_curve_in": "HSE06", "relaxation_energy_eV": {"HSE06": 2.67, "DD-r²SCAN": 2.67, "HISS": 3.31, "r²SCAN": 0.96}, "phonon_energy_meV": {"HSE06": 73, "DD-r²SCAN": 72, "HISS": 79, "r²SCAN": 53}, "Huang_Rhys_factor": {"HSE06": 36.0, "DD-r²SCAN": 36.0, "HISS": 42.0, "r²SCAN": 16.0}}, {"charge": -1, "net_spin_μB": 1, "structure_in_HSE06": "One Mg lies 0.39 Å from a 7-fold site of Hf, with 6 O at 2.00 to 2.13 Å. One Sr lies on a 7-fold site of Hf, with 7 O at 2.24 to 2.70 Å. Those two atoms are 3.99 Å apart. Of the host's other atoms, these have drawn together: O–O from 2.83 to 1.46 Å. Of the host's other atoms, these have drawn apart: Hf–O from 2.14 to 2.80 Å.", "relaxation_is_a_rough_one_from_an_extended_curve_in": "HSE06 and HISS", "relaxation_energy_eV": {"HSE06": 4.22, "DD-r²SCAN": 4.3, "HISS": 4.68, "r²SCAN": 4.04}, "phonon_energy_meV": {"HSE06": 30, "DD-r²SCAN": 29, "HISS": 30, "r²SCAN": 28}, "Huang_Rhys_factor": {"HSE06": 140.0, "DD-r²SCAN": 140.0, "HISS": 150.0, "r²SCAN": 140.0}}], "electron_capture": {"reaction": "Mg_Hf–Sr_Hf(0) + e⁻ → Mg_Hf–Sr_Hf(-1)", "centre": "neutral", "energy_released_eV": {"HSE06": 3.93, "DD-r²SCAN": 4.56, "HISS": 4.25, "r²SCAN": 4.16}, "barrier_rests_on_an_extended_curve_in": "HSE06, DD-r²SCAN, HISS and r²SCAN", "barrier_on_the_curves_eV": {"HSE06": 0.01, "DD-r²SCAN": "0.0 to 0.2, by where the extension begins", "HISS": 0.01, "r²SCAN": 0.0}, "Marcus's_barrier_eV": {"HSE06": 0.02, "DD-r²SCAN": 0.08, "HISS": 0.0}, "emitted_light_eV": {"DD-r²SCAN": 0.26, "r²SCAN": 0.12}, "no_cross_section": "No usable electron–phonon coupling was obtained."}, "hole_capture": {"reaction": "Mg_Hf–Sr_Hf(-1) + h⁺ → Mg_Hf–Sr_Hf(0)", "centre": "attractive", "energy_released_eV": {"HSE06": 1.79, "DD-r²SCAN": 2.02, "HISS": 2.32, "r²SCAN": 0.43}, "barrier_rests_on_an_extended_curve_in": "r²SCAN", "Marcus's_barrier_eV": {"HSE06": 0.2, "DD-r²SCAN": 0.15, "HISS": 0.18}, "absorbed_light_that_frees_the_carrier_eV": {"DD-r²SCAN": 6.32, "r²SCAN": 4.47}, "no_cross_section": "No usable electron–phonon coupling was obtained."}, "agreement_between_methods": {"the_level_lies": {"in the gap's lower half": "HSE06, DD-r²SCAN, HISS and r²SCAN"}, "the_lower_barrier_on_the_curves_is": {"the electron's": "HSE06, HISS and r²SCAN"}, "the_electron's_capture_is": {"not inverted": "HSE06 and HISS", "inverted": "DD-r²SCAN and r²SCAN"}, "the_hole's_capture_is": {"not inverted": "HSE06, DD-r²SCAN, HISS and r²SCAN"}, "range_of_λ_among_the_hybrids_as_percent_of_its_mean": 15}, "atoms_in_HSE06": {"orbital_that_takes_the_carrier": "By Löwdin's projections at x = 0.4 and one k-point, which can make like atoms differ, it has 46% on O1 (mostly p) and 38% on O2 (mostly p), and 1% on the half of the atoms that is furthest from the defect.", "bonds_and_near_distances_that_change_most_Å_from_0_to_-1": ["O2–O1 1.447 → 2.262", "Hf3–O1 2.791 → 3.150", "Hf1–O1 2.283 → 2.108", "Hf3–O2 2.202 → 2.072", "Hf4–O2 2.185 → 2.062", "Hf5–O8 2.916 → 2.799"], "columns": "atom | place at x = 0, in Å from the defect's middle | move to x = 1, in Å | moments at x = 0 and 1, in μB | Bader charges likewise", "nearest_atoms": ["Mg1 | -1.33 0.25 -1.23 | 0.03 0.00 0.01 | 0.00 0.00 | 1.76 1.76", "Sr1 | 1.85 -2.18 -1.45 | 0.00 -0.02 -0.02 | 0.00 0.00 | 1.60 1.60", "O1 | -0.32 0.94 1.91 | 0.03 -0.05 -0.51 | 0.00 0.66 | -0.71 -0.92", "O2 | -0.43 1.61 3.18 | -0.20 0.26 0.22 | 0.00 0.23 | -0.77 -1.23", "O3 | 0.58 0.20 -0.70 | 0.09 -0.04 -0.18 | 0.00 0.06 | -0.81 -0.78", "O4 | -1.68 -1.16 -2.61 | 0.01 0.00 0.00 | 0.00 0.00 | -1.45 -1.45", "O5 | -2.43 1.50 -0.07 | -0.02 0.00 -0.02 | 0.00 0.02 | -1.46 -1.46", "O6 | -2.03 1.44 -2.78 | -0.01 0.00 0.00 | 0.00 0.00 | -1.45 -1.45", "O7 | -2.06 -1.23 0.07 | 0.01 -0.01 -0.01 | 0.00 0.00 | -1.44 -1.44", "Hf1 | 1.63 0.00 1.18 | -0.03 0.00 -0.03 | 0.00 0.01 | 2.75 2.75", "Hf2 | -1.49 2.65 1.46 | 0.03 -0.06 0.05 | 0.00 0.00 | 2.74 2.76", "O8 | 0.36 1.56 -1.22 | 0.05 -0.04 -0.15 | 0.00 0.00 | -0.78 -0.79", "O9 | -0.05 -3.29 -1.88 | -0.01 -0.02 0.00 | 0.00 0.00 | -1.35 -1.36", "O10 | 2.73 -3.83 -0.01 | -0.01 -0.01 0.00 | 0.00 0.00 | -1.39 -1.40", "Hf3 | -1.87 0.25 4.12 | 0.06 0.08 -0.03 | 0.00 0.00 | 2.78 2.77", "Hf4 | 1.20 2.98 3.67 | -0.10 -0.03 0.01 | 0.00 0.00 | 2.75 2.77", "Hf5 | -0.57 2.52 -3.81 | 0.01 -0.01 0.01 | 0.00 0.00 | 2.75 2.75", "Hf6 | 2.03 2.94 -1.48 | 0.01 0.01 -0.02 | 0.00 0.00 | 2.76 2.75"]}, "curves_in_HSE06": {"columns": "x | Q in u½Å | the cell's energy in eV above its own minimum, of Mg_Hf–Sr_Hf(0) | of Mg_Hf–Sr_Hf(-1). Brackets mark a point that the curve leaves out, as one charge's electrons are changing their state there or before it, and a dash one that wasn't obtained.", "points": ["-0.39 | -1.57 | 2.662 | (6.444)", "-0.31 | -1.24 | 1.449 | (5.228)", "-0.22 | -0.88 | 0.629 | (4.404)", "-0.15 | -0.60 | 0.264 | (4.035)", "0.00 | 0.00 | 0.000 | (3.758)", "0.20 | 0.81 | 0.293 | 2.213", "0.40 | 1.61 | 0.892 | 1.021", "0.60 | 2.42 | 1.494 | 0.372", "0.80 | 3.23 | 1.939 | 0.078", "1.00 | 4.04 | (2.208) | 0.000", "1.26 | 5.08 | (2.402) | 0.093", "1.67 | 6.76 | (2.730) | 0.540", "2.13 | 8.59 | – | 1.440", "2.51 | 10.13 | – | 2.651"]}, "host_crystal": {"primitive_cell_Å": ["5.1136 0.0000 -0.0068", "0.0000 5.1816 0.0000", "-0.8647 0.0000 5.2237"], "supercell_matrix": [[-1, 2, -1], [1, 2, 1], [2, -1, -1]], "nearest_image_Å": 12.4, "means_over_directions_in_r²SCAN": {"optical_permittivity": 4.55, "static_permittivity": 17.6, "mean_longitudinal_optical_phonon_meV": 83}, "masses_of_one_band_and_valley_in_HSE06": {"electron": {"density_of_states": 1.6, "harmonic_mean": 1.3}, "hole": {"density_of_states": 3.1, "harmonic_mean": 2.7}}}, "notes_on_the_results": {"notes_with_values_in_HSE06_unless_they_name_another_method": ["At the other charge's structure Mg_Hf–Sr_Hf(0) has a lower electronic state than the one whose values are given: by 0.82 eV in DD-r²SCAN (net spin 2 μB), 0.95 eV in HISS (net spin 2 μB) and 0.28 eV in r²SCAN (net spin 0 μB).", "This Mg_Hf–Sr_Hf(-1) lies 0.46 eV above the lowest that was found at that charge, and so is metastable. The level between the two charges' lowest states is at 1.33 eV from the valence band's edge.", "Mg_Hf–Sr_Hf(-1) is never the lowest charge (a negative U), by at least 0.11 eV: 0 and -2 are equal at 1.22 eV from the valence band's edge.", "In DD-r²SCAN and r²SCAN the carrier changes its orbital on the defect between the minima. The curves keep to one orbital, so barriers beyond that change are less sure.", "In r²SCAN an atom ended over 0.25 Å from its start, so the values are for another structure than HSE06's.", "In r²SCAN the relaxation energy of Mg_Hf–Sr_Hf(0) is from a calculated point that the curves leave out, where the carrier has partly spread. The extended curve passes above it, at 2.14 eV, since the spreading lowers that point and the extension can overshoot, so the hole's barrier is rough.", "In r²SCAN a curve has a hump between the minima, so the straight line is a poor path, and its barriers, phonon energies and cross-sections may be far off."]}, "run_times": ["HSE06 relaxation and search for lower electronic states in our DFT code, 4 runs (144 atoms): 30 to 117 s each on one H100.", "HSE06 in our DFT code: both charges' relaxations, the points of both curves, and the searches for lower electronic states (144 atoms): 309 s on one H100.", "HSE06 relaxation of the perfect supercell, and band edges in the primitive cell, in our DFT code (144 atoms): 19 s on one H200.", "HSE06 electron–phonon couplings with the band edges in our DFT code (144 atoms): 74 s on one H100.", "DD-r²SCAN in our DFT code: both charges' relaxations, the points of both curves, and the searches for lower electronic states (144 atoms): 392 s on one H100.", "DD-r²SCAN relaxation of the perfect supercell, and band edges in the primitive cell, in our DFT code (144 atoms): 17 s on one H200.", "HISS in our DFT code: both charges' relaxations, the points of both curves, and the searches for lower electronic states (144 atoms): 387 s on one H100.", "HISS relaxation of the perfect supercell, and band edges in the primitive cell, in our DFT code (144 atoms): 49 s on one H200.", "r²SCAN in our DFT code: both charges' relaxations, the points of both curves, and the searches for lower electronic states (144 atoms): 2,187 s on 32 vCPUs (AMD EPYC 9755).", "r²SCAN relaxation of the perfect supercell, and band edges in the primitive cell, in our DFT code (144 atoms): 20 s on 32 vCPUs (AMD EPYC)."]}